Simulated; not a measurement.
{"formula": "Cs2NpO2Cl4", "space_group": "C2/m", "property": "band gap", "method": {"name": "HSE06, without phonons or spin–orbit coupling", "program": "dft", "known_error": "We have no test on such magnets, and in our tests on four magnetic dioxides of actinides HSE06 missed the measured gap by 0.3 eV on average."}, "notes": ["The least direct gap is taken within one spin.", "HSE06's band edges were sought on its k-mesh, at points where the ground state's bands lie at or near their edges, and where its own levels pointed to a narrower gap. So a place that symmetry doesn't fix is usually taken from those bands, and is only rough.", "Spin–orbit coupling, which is left out, splits a partly filled f shell, and may change this gap markedly.", "Coordinates of k are in the reciprocal axes of the conventional cell.", "The remaining notes are on the crystal's structure and ground state.", "A partly filled 5f shell has several states in r²SCAN, and a calculation can end in one that is up to 0.1 eV per atom above the lowest, with another gap and another ranking of the magnetic orders.", "The ground state's moments on neptunium are the spins alone, without the orbital moments that spin–orbit coupling brings. The real moments on neptunium, and their order, may be quite different, or they may vanish.", "r²SCAN puts the filled 5f levels of neptunium too high and the empty ones too low, so the real gap may be much wider than r²SCAN's, as it was by 1.5 to 2 eV in our tests of three dioxides.", "r²SCAN+rVV10 can choose the wrong magnetic order, or give one to a crystal that really has none."], "caution": "The crystal's structure or ground state is in some doubt; see the notes after the results.", "values": {"band_gap_eV": 3.43, "gap_type": "indirect", "valence_top_at": "zone-boundary point k = (1, 0, 0)", "conduction_bottom_at": "zone-boundary point k = (0.5, 0.5, 0)", "least_direct_gap_eV": 3.48, "least_direct_gap_at": "near k = (0, 0.67, 0)", "band_gap_with_spin_orbit_eV": null, "sizes_of_the_largest_moments_within_atomic_spheres_μB": {"Np": 0.81}}, "structure": {"cell": {"a": 11.788, "b": 7.533, "c": 5.805, "beta": 101.37}, "sites": [["Cs", "4i", 0.3333, 0, 0.6759], ["Np", "2a", 0, 0, 0], ["O", "4i", 0.1198, 0, 0.236], ["Cl", "8j", 0.1003, 0.2533, 0.7947]], "relaxed_in": "r²SCAN+rVV10", "starting_structure": "a calculated one from the Alexandria database"}, "ground_state": {"method": "r²SCAN+rVV10", "program": "dft", "energy_above_hull_meV_per_atom": 0, "band_gap_eV": 1.32, "band_gap_with_spin_orbit_eV": 0.97, "magnetic_order": "ferromagnetic", "kind_of_order_is_decided_in_this_method": false}, "notes_on_the_results": {"notes": ["Both edges belong to the majority spin.", "HSE06 with spin–orbit coupling isn't set up here for magnets. The change that the coupling makes in r²SCAN+rVV10 would leave a gap of 3.08 eV, but what it does to this partly filled shell there needn't hold in HSE06.", "The remaining notes are on the crystal's structure and ground state.", "The magnetic order is undecided, since the lowest states are too close to rank with confidence.", "The gap depends on the order: in r²SCAN+rVV10 and on the same k-points, another state, with opposed spins and no net moment, has a gap that is 0.07 eV wider."]}, "run_times": {"this_property": ["HSE06 single point with band energies, 2 runs (9 atoms, 36 k-points, bands at 7 k-points, spin-polarised): 2.5 to 3.1 min each on 16 vCPUs (AMD EPYC).", "PBEsol+U single point, 2 runs (9 atoms, 12 k-points, spin-polarised): 9 to 11 s each on 4 vCPUs (Intel Xeon).", "PBEsol+U search for the lowest filling of the orbitals (9 atoms, 12 k-points, spin-polarised, light settings): 19 s on 4 vCPUs (Intel Xeon).", "Together these used 92 vCPU-minutes."]}}